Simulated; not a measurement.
{"reaction": "Ti(OiPr)4 + SiH4 → TiH(OiPr)3 + SiH3(OiPr)", "what": "Exchange of OiPr in tetraisopropoxotitanium (TTIP) with SiH4, giving the hydride and SiH3–OiPr, in the gas", "ligands": {"OiPr": "isopropoxo"}, "about": "Each species is calculated as one uncharged molecule in vacuum, in its lowest form found, whatever its form in a real solid, liquid or vapour. Molecules are chosen to fill series, and some have never been made.", "series": ["Exchange of X in TiX4 with SiH4, giving the hydride and SiH3–X, in the gas", "Exchange of OiPr in Ti(OiPr)4 with a co-reactant, in the gas"], "method": {"program": "The DFT code, in Gaussian basis sets, with all electrons and scalar relativity (X2C).", "structures": "Shapes, conformers and spins were searched with the learned potential OrbMol-v2. The lowest few of each spin were then relaxed in PBE0-D3(BJ), which also gave the harmonic vibrations. That used x2c-TZVPPall on C and H, and the energies' basis on other atoms.", "energies": "Single points on those structures, each with a search for lower electronic states, in x2c-TZVPPall (quadruple zeta from K on) with added diffuse functions, and with no counterpoise correction. Open shells are unrestricted, and so is a singlet where that lowers it. Each species has the spin that is lowest in ωB97M-V, which is the main method. ωB97M(2) is a double hybrid.", "thermal_terms": "An ideal gas at 1 bar, of rigid rotors with PBE0-D3(BJ)'s unscaled harmonic vibrations. The entropy of modes under about 100 cm⁻¹ is damped by Grimme's formula. Only one conformer counts, so entropies and free energies of floppy molecules are rough. All the methods share these terms, and the spin–orbit shift.", "charges_and_bond_orders": "Intrinsic charges and spin populations come from the DFT code's own form of intrinsic atomic orbitals, and bond orders are Wiberg–Mayer indices in similar orbitals.", "spin_orbit_coupling": "Only degenerate radicals' first-order lowering is counted, from their PBE0 orbitals, or for a free atom from the DFT code's built-in PBE atom."}, "check_against_measurements": "This reaction counts as unchecked, as the check had too few cases like it. On 30 measured exchange enthalpies (nearly all the mean, per ligand, of replacing all of a centre's halides, methyls or hydrides with HF or water), ωB97M-V is off by a mean of 5 kJ/mol (11%), and passes the marks that were set beforehand.", "check_of_the_search": "Of 139 random reactions that were searched again, with 2.5 times the effort and other random starts, 0 of 263 species and 2 of 32 saddles came out over 4 kJ/mol lower. The largest fall in a barrier was 41 kJ/mol (13%). The reaction enthalpies moved by a mean of 0.1 kJ/mol (0.04%). That leaves out 1 whose repeat hadn't ended.", "products_less_reactants": {"enthalpy_at_298_K_kJ_per_mol": {"ωB97M-V": 63.0, "PBE0-D3(BJ)": 73.1, "r²SCAN-D4": 78.0, "ωB97M(2)": 70.4}, "agreement": "The 4 values agree on its sign. They span 15 kJ/mol, or 24% of ωB97M-V's.", "its_parts_kJ_per_mol": {"ωB97M-V electronic energy": 63.4, "spin–orbit shift": 0.0, "PBE0-D3(BJ) zero-point energy": 2.1, "heating to 298 K": -2.5}, "PBE0-D3(BJ)_entropy_at_298_K_J_per_mol_K": 62, "ωB97M-V_Gibbs_energy_at_1_bar_kJ_per_mol": {"298 K": 44, "500 K": 31, "700 K": 16}, "D3(BJ)_dispersion's_part_of_PBE0's_value_kJ_per_mol": 13.0}, "barrier": {"path": "One step, in the reactant's spin, in which one molecule of silane passes a hydrogen to the centre and takes the ligand, through a four-membered ring. No other mechanism was searched, and one may be faster.", "search": "It's the lowest found in 128 tries with the learned potential OrbMol-v2, refined in PBE0-D3(BJ). Only the potential's own saddle, which lies close by, was followed downhill to both sides.", "check_against_measurements": "This kind of step is unchecked, as the check had no such case. A check on 9 measured activation energies (of β-hydride elimination from alkyls of B, Al and Ga, and of the decay of SiH4, Si2H6 and GeH4) missed its marks, as only 5 gave a saddle in PBE0. With ωB97M-V added for such saddles, 9 of the same cases give one, and ωB97M-V is off by a mean of 10 kJ/mol (6.3%), and most on Si2H6, whose saddle lies under its products. Its changes between like molecules are 83% off, and too few are clear for a verdict.", "notes": ["In enthalpy the saddle lies below the separate products, so parting those takes more than this barrier."], "from_the_separate_reactants_to_the_saddle_without_tunnelling": {"enthalpy_at_298_K_kJ_per_mol": {"ωB97M-V": 54.9, "PBE0-D3(BJ)": 49.7, "r²SCAN-D4": 53.2, "ωB97M(2)": 52.7}, "agreement": "The 4 values agree on its sign. They span 5 kJ/mol, or 9% of ωB97M-V's.", "its_parts_kJ_per_mol": {"ωB97M-V electronic energy": 49.5, "spin–orbit shift": 0.0, "PBE0-D3(BJ) zero-point energy": 9.6, "heating to 298 K": -4.3}, "PBE0-D3(BJ)_entropy_at_298_K_J_per_mol_K": -162, "ωB97M-V_Gibbs_energy_at_1_bar_kJ_per_mol": {"298 K": 103, "500 K": 136, "700 K": 168}, "D3(BJ)_dispersion's_part_of_PBE0's_value_kJ_per_mol": -18.9}, "saddle_in_PBE0-D3(BJ)": {"imaginary_wavenumber_cm⁻¹": 211, "breaking": [{"bond": "Si–H", "length_Å": 1.607, "order": 0.56}, {"bond": "Ti–O", "length_Å": 2.003, "order": 0.47}], "forming": [{"bond": "Ti–H", "length_Å": 1.943, "order": 0.21}, {"bond": "O–Si", "length_Å": 1.842, "order": 0.46}], "moving_hydrogen's_intrinsic_charge_e": -0.27, "centre's_intrinsic_charge_e": 1.46, "atoms_Å": "Ti 0.000 0.000 0.000; C -2.444 -2.927 0.872; C -2.675 -1.476 0.503; C -3.255 -1.315 -0.887; O -1.461 -0.778 0.610; H -3.387 -3.477 0.876; H -1.989 -3.003 1.860; H -1.773 -3.397 0.149; H -3.362 -1.028 1.232; H -4.221 -1.818 -0.956; H -3.394 -0.260 -1.128; H -2.584 -1.749 -1.631; C -1.281 2.433 -2.384; C -0.412 1.262 -2.799; C -0.972 0.521 -3.997; O -0.272 0.366 -1.727; H -0.868 2.919 -1.501; H -2.290 2.086 -2.149; H -1.348 3.166 -3.191; H 0.588 1.640 -3.051; H -1.962 0.124 -3.764; H -0.324 -0.312 -4.275; H -1.060 1.189 -4.856; C 2.635 -1.065 -2.411; C 1.964 -2.016 -1.447; C 0.824 -2.799 -2.060; O 1.496 -1.298 -0.296; H 3.059 -1.621 -3.250; H 1.921 -0.341 -2.803; H 3.444 -0.528 -1.915; H 2.714 -2.715 -1.063; H 0.053 -2.126 -2.439; H 1.190 -3.407 -2.890; H 0.378 -3.466 -1.322; C -0.545 3.616 1.746; C 0.187 2.303 1.937; C 1.600 2.493 2.451; O 0.227 1.625 0.702; H -0.007 4.247 1.034; H -1.551 3.443 1.363; H -0.622 4.154 2.694; H -0.371 1.685 2.652; H 1.590 3.007 3.415; H 2.178 3.093 1.745; H 2.094 1.530 2.579; Si 2.061 -1.644 1.423; H 0.931 -0.520 1.624; H 2.754 -1.012 2.608; H 3.300 -2.261 0.809; H 1.260 -2.793 1.928"}}, "rates": {"method": "Transition-state theory for this one path, with no tunnelling or recrossing, for a free precursor molecule in 100 Pa of the co-reactant. It's capped where the step or its reverse would outrun the collisions of hard spheres 5 Å across. It's the forward rate alone, in the high-pressure limit, so a small molecule at a reactor's pressure can be far slower, and a surface far faster. The rates aren't checked against measurements, and an error of 10 kJ/mol changes one 8-fold at 300 °C. The methods share their entropies, whose error can be tenfold too, and isn't in the spread.", "200 °C": {"log10_of_the_rate_per_s": {"ωB97M-V": -4.5, "PBE0-D3(BJ)": -3.9, "r²SCAN-D4": -4.3, "ωB97M(2)": -4.3}, "spread_across_methods_in_powers_of_ten": 0.6, "in_ωB97M-V": {"set_by": "the saddle", "ΔH_kJ_per_mol": 55, "log10_of_the_prefactor_of_exp(−ΔH/RT)_per_s": 1.5}}, "300 °C": {"log10_of_the_rate_per_s": {"ωB97M-V": -3.4, "PBE0-D3(BJ)": -2.9, "r²SCAN-D4": -3.2, "ωB97M(2)": -3.2}, "spread_across_methods_in_powers_of_ten": 0.5, "in_ωB97M-V": {"set_by": "the saddle", "ΔH_kJ_per_mol": 55, "log10_of_the_prefactor_of_exp(−ΔH/RT)_per_s": 1.6}}, "400 °C": {"log10_of_the_rate_per_s": {"ωB97M-V": -2.6, "PBE0-D3(BJ)": -2.2, "r²SCAN-D4": -2.4, "ωB97M(2)": -2.4}, "spread_across_methods_in_powers_of_ten": 0.4, "in_ωB97M-V": {"set_by": "the saddle", "ΔH_kJ_per_mol": 56, "log10_of_the_prefactor_of_exp(−ΔH/RT)_per_s": 1.7}}}, "species": [{"species": "Ti(OiPr)4", "name": "tetraisopropoxotitanium (TTIP)", "formula": "C12H28O4Ti", "spin": "singlet", "starts_relaxed": {"by the learned potential": 56, "by DFT, until clearly higher": 2}, "in_PBE0-D3(BJ)": {"bonds_to_the_centre": [{"ligand": "OiPr", "count": 4, "distances_Å": {"Ti–O": 1.792}, "bond_order": 0.98, "relaxed_force_constant_N_per_m": 344, "ligand's_intrinsic_charge_e": -0.37}], "angles_degrees": {"O–Ti–O": [108, 109, 110, 111]}, "centre's_charge_e": {"intrinsic": 1.48, "Bader": 2.32}, "dipole_moment_D": 1.73, "highest_filled_level_eV": -7.33, "orbital_gap_eV": 6.83, "zero_point_energy_kJ_per_mol": 1031.8, "entropy_at_298_K_J_per_mol_K": 687, "strongest_harmonic_infrared_bands_[cm⁻¹,km/mol]": [[626, 299], [1033, 577], [1175, 992], [1192, 406], [3129, 300]], "atoms_Å": "Ti 0.000 0.000 0.000; C -1.862 -3.023 0.758; C -2.476 -1.800 0.104; C -2.776 -2.026 -1.366; O -1.633 -0.690 0.260; H -2.532 -3.881 0.680; H -1.664 -2.831 1.813; H -0.916 -3.273 0.273; H -3.416 -1.559 0.619; H -3.481 -2.850 -1.496; H -3.209 -1.130 -1.812; H -1.857 -2.272 -1.905; C -1.978 2.315 -1.919; C -0.645 1.803 -2.430; C -0.793 0.951 -3.676; O 0.007 1.066 -1.431; H -1.836 2.925 -1.026; H -2.628 1.476 -1.659; H -2.476 2.921 -2.678; H -0.002 2.662 -2.665; H -1.430 0.089 -3.467; H 0.180 0.590 -4.010; H -1.245 1.527 -4.486; C 3.101 -0.879 -1.675; C 2.093 -1.902 -1.184; C 1.335 -2.549 -2.328; O 1.195 -1.304 -0.287; H 3.828 -1.343 -2.345; H 2.588 -0.080 -2.215; H 3.637 -0.438 -0.834; H 2.626 -2.684 -0.627; H 0.795 -1.788 -2.896; H 2.019 -3.064 -3.005; H 0.615 -3.275 -1.948; C 0.696 3.345 1.372; C 1.264 2.027 1.865; C 2.691 1.812 1.394; O 0.444 0.967 1.453; H 0.702 3.369 0.280; H -0.332 3.468 1.716; H 1.288 4.185 1.740; H 1.254 2.027 2.963; H 3.351 2.590 1.784; H 2.736 1.841 0.302; H 3.061 0.842 1.730"}}, {"species": "SiH4", "name": "silane", "formula": "H4Si", "smiles": "[SiH4]", "spin": "singlet"}, {"species": "TiH(OiPr)3", "name": "hydridotriisopropoxotitanium", "formula": "C9H22O3Ti", "spin": "singlet", "starts_relaxed": {"by the learned potential": 48, "by DFT, until clearly higher": 2}, "in_PBE0-D3(BJ)": {"bonds_to_the_centre": [{"ligand": "H", "count": 1, "distances_Å": {"Ti–H": 1.704}, "bond_order": 0.84, "relaxed_force_constant_N_per_m": 170, "ligand's_intrinsic_charge_e": -0.32}, {"ligand": "OiPr", "count": 3, "distances_Å": {"Ti–O": 1.771}, "bond_order": 1.03, "relaxed_force_constant_N_per_m": 398, "ligand's_intrinsic_charge_e": -0.34}], "angles_degrees": {"H–Ti–O": [105, 106], "O–Ti–O": [113]}, "centre's_charge_e": {"intrinsic": 1.33, "Bader": 2.19}, "dipole_moment_D": 3.16, "highest_filled_level_eV": -7.63, "orbital_gap_eV": 7.0, "zero_point_energy_kJ_per_mol": 791.2, "entropy_at_298_K_J_per_mol_K": 595, "strongest_harmonic_infrared_bands_[cm⁻¹,km/mol]": [[675, 260], [1047, 372], [1176, 627], [1193, 199], [1733, 352]], "atoms_Å": "Ti 0.000 0.000 0.000; H 1.066 1.257 0.434; C -1.876 -2.038 2.366; C -0.362 -2.069 2.298; C 0.175 -3.458 2.017; O 0.099 -1.184 1.313; H -2.240 -2.681 3.169; H -2.303 -2.390 1.423; H -2.232 -1.023 2.544; H 0.043 -1.720 3.257; H 1.264 -3.442 1.958; H -0.119 -4.153 2.806; H -0.218 -3.829 1.067; C -3.765 -0.053 -0.706; C -2.777 1.091 -0.822; C -2.473 1.443 -2.264; O -1.595 0.761 -0.142; H -4.715 0.209 -1.175; H -3.371 -0.943 -1.203; H -3.951 -0.296 0.341; H -3.196 1.972 -0.320; H -1.757 2.265 -2.315; H -2.042 0.582 -2.780; H -3.383 1.742 -2.788; C 2.244 -2.369 -1.686; C 1.078 -1.671 -2.357; C -0.058 -2.625 -2.673; O 0.605 -0.630 -1.544; H 3.037 -1.655 -1.461; H 2.652 -3.148 -2.333; H 1.919 -2.829 -0.751; H 1.425 -1.212 -3.291; H 0.274 -3.410 -3.355; H -0.889 -2.093 -3.137; H -0.418 -3.097 -1.755"}}, {"species": "SiH3(OiPr)", "name": "isopropoxysilane", "formula": "C3H10OSi", "spin": "singlet", "starts_relaxed": {"by the learned potential": 24, "by DFT, until clearly higher": 2}, "in_PBE0-D3(BJ)": {"bonds_to_the_centre": [{"ligand": "H", "count": 2, "distances_Å": {"Si–H": 1.49}, "bond_order": 0.91, "relaxed_force_constant_N_per_m": 276, "ligand's_intrinsic_charge_e": -0.16}, {"ligand": "H", "count": 1, "distances_Å": {"Si–H": 1.48}, "bond_order": 0.95, "relaxed_force_constant_N_per_m": 290, "ligand's_intrinsic_charge_e": -0.13}, {"ligand": "OiPr", "count": 1, "distances_Å": {"Si–O": 1.64}, "bond_order": 0.8, "relaxed_force_constant_N_per_m": 474, "ligand's_intrinsic_charge_e": -0.44}], "angles_degrees": {"H–Si–H": [108, 110, 111], "H–Si–O": [107, 110, 112]}, "centre's_charge_e": {"intrinsic": 0.9, "Bader": 2.87}, "dipole_moment_D": 1.23, "highest_filled_level_eV": -8.05, "orbital_gap_eV": 7.86, "zero_point_energy_kJ_per_mol": 324.0, "entropy_at_298_K_J_per_mol_K": 359, "strongest_harmonic_infrared_bands_[cm⁻¹,km/mol]": [[958, 118], [976, 233], [1064, 146], [1163, 122], [2195, 233]], "atoms_Å": "Si 0.000 0.000 0.000; H -0.962 0.465 1.038; H -0.078 -1.486 -0.055; H -0.351 0.562 -1.323; C 3.089 1.495 1.833; C 2.142 0.338 1.609; C 2.849 -1.001 1.637; O 1.512 0.532 0.347; H 3.850 1.509 1.051; H 2.551 2.442 1.807; H 3.587 1.402 2.801; H 1.373 0.353 2.396; H 2.150 -1.821 1.464; H 3.329 -1.162 2.604; H 3.615 -1.034 0.859"}}], "run_times": ["search over shapes, conformers and spins, with the learned potential OrbMol-v2, 4 runs (5 to 45 atoms): 10 to 1,999 s each on 4 vCPUs (AMD EPYC, Intel Xeon).", "PBE0-D3(BJ) relaxations and vibrations, in the DFT code, 2 runs (35 to 45 atoms): 253 to 665 s each on 16 vCPUs (AMD EPYC).", "single points in four functionals, with PBE0's charges and bond orders, in the DFT code, 2 runs (35 to 45 atoms): 182 to 293 s each on 16 vCPUs (AMD EPYC).", "PBE0-D3(BJ) relaxations and vibrations, in the DFT code, 2 runs (5 to 15 atoms): 10 to 42 s each on 4 vCPUs (AMD EPYC).", "single points in four functionals, with PBE0's charges and bond orders, in the DFT code, 2 runs (5 to 15 atoms): 12 to 47 s each on 4 vCPUs (AMD EPYC).", "search for the saddle point, with the learned potential OrbMol-v2, 2 runs (50 atoms): 2,717 to 8,335 s each on 4 vCPUs (AMD EPYC).", "PBE0-D3(BJ) saddle search and vibrations, in the DFT code (50 atoms): 1,123 s on 32 vCPUs (Intel Xeon).", "single points in four functionals, with PBE0's charges and bond orders, in the DFT code (50 atoms): 327 s on 32 vCPUs (AMD EPYC)."]}